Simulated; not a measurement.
{"formula": "LaCo5", "space_group": "Cmmm", "property": "magnetic ground state among collinear orders", "method": {"name": "r²SCAN", "program": "dft", "known_error": "On metals of V to Ni other than oxides and halides in our tests, it told rightly whether a magnet has a net moment or is an antiferromagnet in 82 of 96, made strong magnets' net moments 14% too large on average, and gave moments to 13 of 22 that have no magnetic order. Its competing phases and elements may have used any of our builds. Put on one zero, their energies agreed within 0.13 meV per atom in nine of ten, but about one magnetic run in fifty ended in another state."}, "notes": ["The moments are spins alone, and a site's is that within a sphere whose radius is about 0.4 of its atom's shortest bond.", "A label such as Co1 counts that element's sites, in the structure's order.", "Moments that are too large can reverse the polarisation's sign, as they do in iron.", "r²SCAN puts the magnetic metals Cr, Fe and Co too low in energy beside many of their compounds, so one that has been made can seem unstable, most of all where that element is among its competing phases.", "In our tests r²SCAN made most magnetic metals' net moments too large, a few by over half. A weak moment can be several times too large, and even a large one may not be real."], "caution": "Some of these results are doubtful; see the notes after them.", "values": {"magnetic_order": "ferromagnetic", "kind_of_order_is_decided_in_this_method": true, "net_moment_μB_per_formula_unit": 7.88, "magnetisation_T": 1.03, "site_moments_μB": {"La": -0.25, "Co1": 1.73, "Co2": 1.85, "Co3": 1.85}, "spin_polarisation_at_fermi_level_percent": -61, "list_of_orders": [{"order": "parallel spins", "energy_meV_per_magnetic_atom": 0}, {"order": "spins opposed in none of the Co2–Co3 pairs at 2.41 Å, half of the Co1–Co3 pairs at 2.49 Å and none of the Co1–Co1 pairs at 3.85 Å", "energy_meV_per_magnetic_atom": 73}, {"order": "spins opposed in none of the Co2–Co3 pairs at 2.41 Å, half of the Co1–Co3 pairs at 2.49 Å and all of the Co1–Co1 pairs at 3.85 Å", "energy_meV_per_magnetic_atom": 79}, {"order": "spins opposed in all of the Co2–Co3 pairs at 2.41 Å, none of the Co1–Co3 pairs at 2.49 Å and none of the Co1–Co1 pairs at 3.85 Å (1.3 to 1.8 μB on Co)", "energy_meV_per_magnetic_atom": 233}]}, "measured": ["The measured net moment is 8.46 μB per formula unit, at 4.2 K, by magnetisation measurements, for the crystal whose published structure has space group P6/mmm (quoted by Moze et al., Physical Review B, 1996).", "A measured moment includes the orbital part, which a calculation without spin–orbit coupling leaves out.", "Measured on LaCo5 (CaCu5 type, P6/mmm): saturation magnetisation 0.91 T (298 K).", "Measured on LaCo5 (CaCu5 type, P6/mmm): saturation magnetisation 0.909 T.", "Measured on LaCo5 (CaCu5 type, P6/mmm): saturation moment per atom 1.18 μB (4.2 K).", "Measured on LaCo5 (P6/mmm): saturation moment per atom 1.21 μB.", "Measured on LaCo5 (phase not stated): saturation moment per atom 1.18 μB (4.2 K)."], "structure": {"cell": {"a": 4.97, "b": 9.278, "c": 3.849}, "sites": [["La", "2a", 0, 0, 0], ["Co", "2c", 0.5, 0, 0.5], ["Co", "4f", 0.25, 0.25, 0.5], ["Co", "4i", 0, 0.3307, 0]], "relaxed_in": "r²SCAN", "starting_structure": "a calculated one from the Open Quantum Materials Database"}, "ground_state": {"method": "r²SCAN", "program": "dft", "energy_above_hull_meV_per_atom": 66}, "notes_on_the_results": {"notes": ["By their coarse meshes of k-points, the list's energies can be several meV off.", "The polarisation is averaged over about 0.1 eV, and is negative since it favours the minority spin.", "The crystal's relaxation began in space group Cccm with 12 atoms in the primitive cell, and ended within 0.03 Å of the higher symmetry of space group Cmmm.", "This is the lowest state found from 27 collinear starts. The list's distances and energies, per Co, are from rougher runs with fewer k-points, on the structure relaxed from parallel spins. With the two compared states relaxed and with the full k-points, the best other state lies 40 meV per Co higher. The list leaves out further states, from +123 up.", "The best other state, which lay at +73 meV per Co in the rougher runs, has relaxed into a structure that differs from the ground state's by a strain of up to 2.2% and shifts of up to 0.23 Å. A start with parallel spins that is relaxed from there reaches no clearly lower form."]}}